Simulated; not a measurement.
{"formula": "ScCrIr2Sb2", "space_group": "Pmn2_1", "property": "Mössbauer parameters", "of": {"nucleus": "121Sb"}, "method": {"name": "r²SCAN", "program": "dft", "known_error": "In our tests its isomer shifts missed 16 measured ones by 0.5 mm/s on average, and its quadrupole couplings missed 83 measured ones of various elements, three of them Sb's, by 10% in the median."}, "notes": ["The parameters are for atoms at rest. Velocities are for the γ ray of 37.13 keV. The coupling is eQVzz, for the ground level's tabulated quadrupole moment Q of −543 mb (Stone, IAEA, INDC(NDS)-0833, 2021). A site's number counts its element's sites in the structure's order.", "The hyperfine field rests on the calculated magnetic order, leaves out its orbital and dipolar parts, and isn't given as a value. At Sb in Pd₂MnSb it was 15% too large (Phys. Rev. C 13, OSTI 7362589).", "The isomer shift is against InSb, from the density at the nucleus by a straight line that is fitted to the measured shifts of 16 sites. In our tests that line put InSb itself at +0.47 mm/s, and not at zero. How well it ranks similar crystals hasn't been tested.", "Spin–orbit coupling is left out, which can move the gradients at and beside Ir and Sb. In our tests it moved some heavy elements' by next to nothing, and Bi's in Bi₂Se₃ by over half.", "The gradients are those of the magnetic state, whose order, uneven filling of the orbitals or slight distortion can give a site a gradient or an asymmetry that the structure's symmetry forbids.", "The remaining notes are on the crystal's structure and ground state.", "r²SCAN puts the magnetic metals Cr, Fe and Co too low in energy beside many of their compounds, so one that has been made can seem unstable, most of all where that element is among its competing phases.", "A non-collinear magnetic order, of which none was calculated, may be lower.", "r²SCAN can give a metal moments that are too large, or that the real one lacks, and can choose the wrong order."], "caution": "The crystal's structure or ground state is in some doubt; see the notes after the results.", "structure": {"cell": {"a": 4.393, "b": 8.756, "c": 6.184}, "sites": [["Sc", "2a", 0, 0.1262, 0], ["Cr", "2a", 0, 0.6227, 0.0111], ["Ir", "2a", 0, 0.3836, 0.2677], ["Ir", "2a", 0, 0.8636, 0.2428], ["Sb", "2a", 0, 0.1242, 0.4959], ["Sb", "2a", 0, 0.6255, 0.5193]], "relaxed_in": "r²SCAN", "starting_structure": "a calculated one from the Open Quantum Materials Database"}, "values": {"sites": {"Sb1": {"isomer_shift_mm_per_s": 2.27, "quadrupole_coupling_mm_per_s": 2.1, "Vzz_1e21_V_per_m2": -4.78, "asymmetry": 0.61, "Vzz_axis": "at 52° to its shortest bond (to Ir)", "contact_hyperfine_field_T": null}, "Sb2": {"isomer_shift_mm_per_s": 2.21, "quadrupole_coupling_mm_per_s": -1.61, "Vzz_1e21_V_per_m2": 3.68, "asymmetry": 0.49, "Vzz_axis": "at 54° to its shortest bond (to Ir)", "contact_hyperfine_field_T": null}}, "mean_isomer_shift_mm_per_s": 2.24}, "ground_state": {"method": "r²SCAN", "program": "dft", "energy_above_hull_meV_per_atom": 13, "magnetic_order": "antiferromagnetic"}, "notes_on_the_results": {"notes": ["At Sb1 the calculation gives a contact hyperfine field of size 18.9 T.", "At Sb2 the calculation gives a contact hyperfine field of size 30.2 T.", "By Löwdin's projections, Sb1's valence shell holds 1.57 s and 3.63 p electrons, of which the p orbital along the axis of Vzz holds 1.23 electrons, and the two across it 1.20 each on average; Sb2's valence shell holds 1.58 s and 3.56 p electrons, of which the p orbital along the axis of Vzz holds 1.17 electrons, and the two across it 1.20 each on average. These counts move charge from anions to cations, so they compare only between sites with like neighbours, and to about 0.03 electron. In our tests an imbalance of under 0.2 electron followed the gradient poorly. In a few test crystals an s electron was worth about −19 mm/s of shift, and a p electron +1.", "The remaining notes are on the crystal's structure and ground state.", "In its magnetic order, a distortion strains the crystal by up to 0.4% and shifts atoms by up to 0.02 Å, which is averaged out in the structure that is given."]}, "run_times": {"this_property": ["r²SCAN single point with electric field gradients, 2 runs (24 atoms, spin-polarised): 7.1 min (180 k-points) and 20 min (420 k-points) on 16 vCPUs (Intel Xeon).", "r²SCAN single point (24 atoms, 192 k-points, spin-polarised): 2.7 min on 16 vCPUs (AMD EPYC).", "Together these used 7.9 vCPU-hours."]}}